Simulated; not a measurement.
{"formula": "V4Au2CN", "space_group": "P-3m1", "property": "Mössbauer parameters", "of": {"nucleus": "197Au"}, "method": {"name": "r²SCAN", "program": "dft", "known_error": "Those of linear gold(I) were 11 to 38% too small, and those of square-planar gold(III) up to 1.9 mm/s off, most of all where the measured one is near zero. These runs use the DFT code's usual PAW data, as the ground state did."}, "notes": ["The hyperfine field rests on the calculated magnetic order, leaves out its orbital and dipolar parts, which can be as large, and isn't given as a value. It has hardly been tested at this nucleus, and may be several times off.", "Spin–orbit coupling is left out, which can move the gradients at and beside Au. In our tests it moved some heavy elements' by next to nothing, and Bi's in Bi₂Se₃ by over half.", "The gradients are those of the magnetic state, whose order, uneven filling of the orbitals or slight distortion can give a site a gradient or an asymmetry that the structure's symmetry forbids.", "The line was fitted to shifts from −1.47 to +2.45 mm/s, so one outside that range may be further off."], "caution": "The crystal's structure or ground state is in some doubt; see the notes after the results.", "values": {"sites": {"Au": {"isomer_shift_mm_per_s": null, "quadrupole_splitting_mm_per_s": -2.22, "Vzz_1e21_V_per_m2": -21.0, "asymmetry": 0, "Vzz_axis": "along c", "contact_hyperfine_field_T": null}}}, "structure": {"cell": {"a": 2.939, "c": 13.193}, "sites": [["V", "2d", "1/3", "2/3", 0.0807], ["V", "2d", "1/3", "2/3", 0.4214], ["Au", "2d", "1/3", "2/3", 0.7491], ["C", "1a", 0, 0, 0], ["N", "1b", 0, 0, 0.5]], "relaxed_in": "r²SCAN", "starting_structure": "a calculated one from the Open Quantum Materials Database"}, "ground_state": {"method": "r²SCAN", "program": "dft", "energy_above_hull_meV_per_atom": 49, "magnetic_order": "antiferromagnetic"}, "notes_on_the_results": {"notes": ["The parameters are for atoms at rest. Velocities are for the γ ray of 77.3 keV. The splitting has the sign of eQVzz, for the ground level's tabulated quadrupole moment Q of +547 mb (Stone, IAEA, INDC(NDS)-0833, 2021).", "At Au the isomer shift comes out as +2.64 mm/s.", "At Au the calculation gives a contact hyperfine field of size 10.0 T.", "By Löwdin's projections in the DFT code, Au's d orbitals hold 9.61 electrons, and dxy + dx²−y² − (dxz + dyz)/2 − dz² is +0.08, with z along the axis of Vzz. These counts move charge from anions to cations, so they compare only between sites with like neighbours, and to about 0.03 electron. A positive imbalance makes Vzz more positive, but uneven p orbitals, which aren't counted, often outweigh it.", "The isomer shift is against a source in Pt, from the density at the nucleus by a straight line that is fitted to the measured shifts of 12 sites. It misses those by nearly a fifth of their range, so the shift isn't given as a value.", "The remaining notes are on the crystal's structure and ground state.", "DFT often gives a metal weak moments that the real one lacks, so this one's may not be real."]}, "run_times": {"this_property": ["r²SCAN single point with electric field gradients (8 atoms, 4,500 k-points, spin-polarised): 96 s on 16 vCPUs (Intel Xeon).", "r²SCAN single point with electric field gradients on a coarser k-mesh as a check (8 atoms, 2,420 k-points, spin-polarised): 3.5 min on 4 vCPUs (Intel Xeon).", "r²SCAN single point (8 atoms, 972 k-points, spin-polarised): 2.6 min on 4 vCPUs (AMD EPYC).", "Together these used 50 vCPU-minutes."]}}